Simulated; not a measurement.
{"formula": "Cs2Mn3Br8", "space_group": "C2/m", "property": "refractive index and optical absorption", "method": {"name": "r²SCAN+U+rVV10 by independent particles, moved to HSE06's gap, without excitons, local fields, phonons or spin–orbit coupling", "program": "dft", "known_error": "We have no test on magnets, and in our tests on 54 other crystals with direct gaps over 1.2 eV, it missed the refractive index measured below the gap by 3% on average."}, "notes": ["In a magnet one shift for all transitions is crude, and those within an ion's own shell, which colour many such crystals, are missing.", "The onsets share the error of HSE06's gap. We have no test on such salts of divalent manganese, and in our tests on ten ionic halides without moments, to which it gave 4 to 6 eV, HSE06 was 1.1 to 2.6 eV narrower than the measured band gap.", "The remaining notes are on the crystal's structure and ground state.", "In our tests on five chlorides and bromides, the gap in r²SCAN with a U was up to 1.5 eV too narrow.", "r²SCAN+U+rVV10 can choose the wrong magnetic order, or give one to a crystal that really has none."], "structure": {"cell": {"a": 17.177, "b": 7.958, "c": 6.926, "beta": 106.38}, "sites": [["Cs", "4i", 0.2586, 0, 0.8289], ["Mn", "2a", 0, 0, 0], ["Mn", "4h", 0, 0.2599, 0.5], ["Br", "4i", 0.0916, 0, 0.3932], ["Br", "4i", 0.4001, 0, 0.5529], ["Br", "8j", 0.0874, 0.2373, 0.8858]], "relaxed_in": "r²SCAN+U+rVV10 (U = 1.7 eV on Mn)", "starting_structure": "a guess, made by putting other elements into a known structure and scaling its cell"}, "values": {"refractive_index_at_long_wavelengths": 1.78, "electronic_permittivity": 3.15, "refractive_index_at_589_nm": 1.81, "birefringence_at_long_wavelengths": 0.006, "birefringence_at_589_nm": 0.005, "abbe_number": 31, "onset_of_direct_absorption_at_1_per_μm_eV": 4.97, "onset_above_band_gap_eV": 0.63, "onset_of_direct_absorption_at_10_per_μm_eV": 5.53, "direct_absorption_at_589_nm_per_μm": 0, "efficiency_of_an_ideal_solar_cell_0.5_μm_thick_by_direct_absorption_percent": 0.0}, "ground_state": {"method": "r²SCAN+U+rVV10", "program": "dft", "energy_above_hull_meV_per_atom": 72, "magnetic_order": "antiferromagnetic"}, "notes_on_the_results": {"notes": ["Every transition is moved up by 0.68 eV, which makes the least direct gap 4.42 eV, as in HSE06. The band gap in HSE06 is 4.34 eV, and without phonons nothing is absorbed between the two.", "The transition across r²SCAN+U+rVV10's least direct gap is forbidden or nearly so: its Kane energy 2|p|²/m is under 0.01 eV. The first transition at that point whose mean Kane energy is 1 eV or more lies 0.66 eV higher.", "Direct absorption that is under 1 per μm, but can still matter in a thick piece, begins at the least direct gap of 4.42 eV.", "Some polarisation reaches 1 per μm at 4.73 eV, and at 5.11 eV all of them do, a spread of 0.39 eV. The first polarisation lies along b and the last nearly perpendicular to the bc plane, 88° apart. In between, the strongest absorption falls back to 1.8 per μm, at 4.93 eV.", "Up to 11 eV, the mean ε₂, smoothed by 0.1 eV, has a peak of 4.0 at 8.0 eV."]}, "run_times": {"this_property": ["HSE06 single point with band energies (26 atoms, 8 k-points, bands at 5 k-points, spin-polarised): 60 s on 32 vCPUs (Intel Xeon).", "r²SCAN+U+rVV10 single point with independent-particle optics (26 atoms, 60 k-points, 30-point k-mesh for the optics, 303 bands, k·p interpolation between the k-points, spin-polarised): 8.1 min on 16 vCPUs (Intel Xeon).", "r²SCAN+U+rVV10 single point with independent-particle optics (26 atoms, 60 k-points, 1 k-point for the optics, 102 empty bands, spin-polarised): 3.9 min on 16 vCPUs (Intel Xeon).", "Together these used 3.7 vCPU-hours."]}}